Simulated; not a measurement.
{"formula": "Tl2Ti(IO3)6", "space_group": "R-3", "property": "electronic permittivity and Born charges", "method": {"name": "HSE06 perturbation theory, with the ions held, on the structure from r²SCAN", "program": "dft", "known_error": "In our tests of HSE06 on 19 crystals without moments, the electronic permittivity was typically 2% from the measured one, and at worst 35% too low."}, "notes": ["The indices and the reflectance, at normal incidence, hold well below the gap and above the vibrations, and the polarisability is by Clausius and Mossotti's relation. A single permittivity is a mean over directions, and the single index and the reflectance follow from the mean electronic permittivity. The principal indices are listed lowest first, and the birefringence is their spread.", "Tensors have x along a and y in the plane of a and b, and a Born tensor is that of the atom at its site's listed position, with a row for each direction of the field. An element's sites are numbered in the structure's order.", "The structure's stability wasn't tested in HSE06.", "The values leave out spin–orbit coupling.", "The remaining notes are on the crystal's structure and ground state.", "The gap in r²SCAN is typically 20 to 30% too narrow, by our tests."], "values": {"electronic_permittivity": 4.18, "refractive_index": 2.04, "principal_refractive_indices": [2.032, 2.051, 2.051], "birefringence": 0.019, "reflectance_below_the_gap": 0.118, "electronic_polarisability_Å3_per_formula_unit": 53.4, "electronic_permittivity_tensor": [[4.21, 0, 0], [0, 4.21, 0], [0, 0, 4.13]], "born_charges_e": [{"site": "Tl", "mean": 1.85, "tensor": [[1.93, -0.03, 0], [0.03, 1.93, 0], [0, 0, 1.69]]}, {"site": "Ti", "mean": 6.98, "tensor": [[7.45, -0.58, 0], [0.58, 7.45, 0], [0, 0, 6.03]]}, {"site": "I", "mean": 4.36, "tensor": [[4.28, 1.48, -0.01], [1.13, 4.43, 0.21], [-0.04, -0.84, 4.38]]}, {"site": "O1", "mean": -1.77, "tensor": [[-1.4, -0.01, -0.39], [-0.27, -1.33, -0.61], [-0.62, 0.26, -2.58]]}, {"site": "O2", "mean": -2.5, "tensor": [[-1.32, 0.63, 0.28], [1.42, -4.39, -1.25], [0.4, -0.96, -1.81]]}, {"site": "O3", "mean": -1.86, "tensor": [[-2.14, 0.95, 0.71], [0.56, -1.9, -0.31], [0.9, -0.58, -1.55]]}]}, "structure": {"cell": {"a": 11.468, "c": 11.441}, "sites": [["Tl", "6c", 0, 0, 0.3317], ["Ti", "3a", 0, 0, 0], ["I", "18f", 0.019, 0.4035, 0.7765], ["O", "18f", 0.0449, 0.5728, 0.361], ["O", "18f", 0.0571, 0.1542, 0.104], ["O", "18f", 0.0626, 0.5402, 0.1221]], "relaxed_in": "r²SCAN", "starting_structure": "a measured one from the Crystallography Open Database"}, "ground_state": {"method": "r²SCAN", "program": "dft", "energy_above_hull_meV_per_atom": 0, "magnetic_order": "none"}, "run_times": {"this_property": ["HSE06 single point (27 atoms, 3×3×3 k-mesh): 44 s on 16 vCPUs (Intel Xeon).", "HSE06 DFPT permittivity and Born charges with their ground state (27 atoms, 3×3×3 k-mesh, further k-points of its own for the field's response): 2.4 min on 32 vCPUs (Intel Xeon).", "Together these used 87 vCPU-minutes."]}}